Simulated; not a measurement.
{"formula": "H2BOF3·H2O", "space_group": "P2_1/c", "property": "effective masses", "method": {"name": "r²SCAN+rVV10 without spin–orbit coupling or phonons, as the bare bands' conductivity masses, averaged over each edge's carriers at 300 K", "program": "The DFT code and BoltzTraP2 26.3.1"}, "notes": ["A carrier's mass is the harmonic mean over directions.", "The distance to the next band is the least at one k-point, among the states within 0.1 eV of the edge.", "Values are capped at 50 mₑ. A heavier mass is only rough, and the interpolation's noise can make it far too light.", "Coordinates of k are in the reciprocal axes of the conventional cell.", "The remaining notes are on the crystal's structure and ground state.", "In a crystal of molecules, the gap in r²SCAN+rVV10 was typically 35 to 45% narrower than by G₀W₀ in our tests."], "caution": "Some of these results are doubtful; see the notes after them.", "structure": {"cell": {"a": 5.37, "b": 7.137, "c": 8.521, "beta": 89.42}, "sites": [["H", "4e", 0.1081, 0.2115, 0.5141], ["H", "4e", 0.1151, 0.2588, 0.3212], ["H", "4e", 0.3316, 0.0626, 0.6635], ["H", "4e", 0.4005, 0.2256, 0.1622], ["B", "4e", 0.2454, 0.693, 0.5788], ["O", "4e", 0.0084, 0.2187, 0.4138], ["O", "4e", 0.26, 0.1884, 0.667], ["F", "4e", 0.2612, 0.5655, 0.7], ["F", "4e", 0.2798, 0.6114, 0.4322], ["F", "4e", 0.4219, 0.6636, 0.0991]], "relaxed_in": "r²SCAN+rVV10", "starting_structure": "a measured one from the Crystallography Open Database"}, "values": {"electron_mass_mₑ": 0.58, "electron_masses_by_direction_mₑ": {"at 2° from [10−1]": 0.58, "across that direction": 0.59}, "electron_density_of_states_mass_mₑ": 0.58, "effective_density_of_conduction_states_at_300_K_per_cm3": 1.1e+19, "conduction_bottom_at": "Γ", "distance_to_the_next_conduction_band_eV": 1.91, "hole_mass_mₑ": 9.0, "hole_masses_by_direction_mₑ": {"along a": 4.1, "along c": 13, "along b": "over 50"}, "hole_density_of_states_mass_mₑ": 13, "effective_density_of_valence_states_at_300_K_per_cm3": 1.1e+21, "valence_top_at": "near k = (0.5, 0.3, 0)", "distance_to_the_next_valence_band_eV": 0.0}, "ground_state": {"method": "r²SCAN+rVV10", "program": "dft", "energy_above_hull_meV_per_atom": 0, "magnetic_order": "none"}, "notes_on_the_results": {"notes": ["Holes, whose edge lies at a point near k = (0.5, 0.3, 0): 4.08 mₑ along a, 12.8 along c and 84 along b, with a harmonic mean of 8.95. Their density-of-states mass, with all bands and valleys, is 12.7 mₑ. At the edge's own wavevector, the next band lies 0.02 eV lower. Among the states within 0.1 eV of the edge, that vertical distance falls to zero.", "HSE06 puts the valence top at zone-boundary point k = (0.5, 0, 0), so the holes' masses may differ from these.", "The remaining notes are on the crystal's structure and ground state.", "Its volume ends 8% smaller than in the measured structure from which it began. The calculation leaves out thermal and zero-point expansion."], "on_the_method": {"known_error": "We have no test on crystals of molecules or on bands as narrow as its holes', whose masses depend strongly on the functional, and whose real carriers often hop as small polarons."}}, "run_times": {"this_property": ["r²SCAN+rVV10 single point with band energies, 6 runs (40 atoms, 36 k-points): from 5 s (bands at 1 k-point) to 24 s (bands at 320 k-points) on 16 vCPUs (AMD EPYC), summing to 96 s.", "BoltzTraP2, band interpolation and Boltzmann transport (40 atoms, 9 bands, 412 irreducible k-points): 5 s on 4 vCPUs (Intel Xeon).", "Together these used 26 vCPU-minutes."]}}